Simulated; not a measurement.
{"property": "formation energy and charge levels of a defect in a 2D semiconductor or insulator", "host": "monolayer h-BN (honeycomb)", "formula": "BN", "defect": "Be on a site of B beside an adatom of H", "symbol": "Be_B–H_ad", "series": ["Atoms on a site of B, beside an adatom of H, in monolayer h-BN, with what is put in changing", "Monolayers with Be on the site of a cation beside H as an adatom, with the host changing"], "method": "Plane-wave PAW DFT in our DFT code, on a free-standing monolayer that repeats only in its plane, with no symmetry and no vibrations. r²SCAN+rVV10 made 89 rough relaxations in a cell of 50 sites at one k-point, from different sites, remade bonds, random moves and net spins, and from the lowest neutral shapes among 120 relaxations in a learned potential. The search had no starts from the learned potential PET-MAD. In 3,051 other cases its starts gave a neutral form over 0.1 eV (4% of a typical gap) below the other first starts' in 1.0%, and such a form of another defect in 2.4%. That test covered only neutral states. r²SCAN+rVV10 relaxed the lowest few at each charge in the main cell of 162 sites at Γ, and HSE06, which has no dispersion here, relaxed the lowest few of those, and each charge's shape at the next. r²SCAN+rVV10 also tried HSE06's lowest. rev-vdW-DF2 relaxed only r²SCAN+rVV10's lowest, or failing that HSE06's. Each of these three functionals has its own lattice, which is held. Forces were brought under 0.025 eV/Å. The charges from −2 to +2 were tried. The screened hybrid is a single point on HSE06's structure. It is r²SCAN with a share of exact exchange that follows the sheet's calculated screening, from 18% at short range to 100% at long range. Spin–orbit coupling is only in the values that name it, which are single points with any moment along the normal. Each listed charge's lowest state in the main cell was tested by our DFT code's search for lower electronic states. A charged cell is corrected to a lone defect by our own form of the dielectric-slab correction (after Komsa and others, Phys. Rev. X 4, 031044), with r²SCAN+rVV10's static polarisabilities and the far atoms' potentials. The large cell has 288 sites.", "lab_check_and_known_error": "This kind missed its lab check for levels, sites and ionisation energies, and passed it for the type of doping. The levels were measured by tunnelling in Mo and W dichalcogenides on substrates, while these sheets are free, and are themselves uncertain by 0.1 to 0.35 eV. With spin–orbit shifts added, HSE06's one-electron levels missed 21 measured depths by 0.30 eV on average (14% of the gap, against a mark of 10%), mostly by being shallower, and ordered 87% of clearly different pairs rightly. Its charge transition levels missed 12 by 0.29 eV (15%), the screened hybrid's by 0.27 (14%), and both ordered only 55% rightly. HSE06 had the measured type of doping in 24 of 26 cases, and the site, shape or spin in 10 of 14, some of them measured on thicker crystals, and two hosts' ionisation energies missed by 3% on average. Before doubtful measurements were set aside those were 25 of 29, 10 of 15 and, for three hosts, 6%. No formation energy was checked against a measurement. In r²SCAN+rVV10, and mostly in Mo and W dichalcogenides, a cell about twice as large moved formation energies and levels by 0.02 eV on average (under 1% of the mean energy or gap), though a shallow carrier's can move by 0.2. In that functional VASP repeated 49 formation energies to 0.02 eV on average (0.7% of their mean size), and 99 levels to under 0.01 eV (0.3% of the gap). In 59 cases from across this kind, a search with three times the starts found an HSE06 state that was over 0.1 eV lower (4% of a typical gap) at 10 of 195 charges, by up to 0.85 eV, though at none in a Mo or W dichalcogenide.", "definitions": "A defect counts as named while its guests stay near their sites and no other atom leaves its own by most of a bond. Other defects of the same atoms, such as swaps, weren't searched in full. Charge transition levels are thermodynamic, between the lowest shapes and spins found at each charge, and include the weakly screened energy of charging a sheet in vacuum. Of the band gaps, only the screened hybrid's and G₀W₀'s have that energy too, so a level just beyond another method's edge (a negative depth) can be inside a free sheet's gap. The screened hybrid's depths can be a few tenths of an eV too large, as its gap is mostly wider than G₀W₀'s and lacks spin–orbit coupling. A substrate or a dielectric would narrow the gap, and make donors and acceptors shallower. A carrier spreads over the cell if its mean weight on the outer half of the atoms is over 60% of that on all. A charge that is only such a carrier isn't counted, and a method that doesn't hold a charge has no value for its levels. A defect that is positive at mid-gap acts as a donor, and one that is negative as an acceptor, while a neutral one may still be a deep trap. There two charges are given where a level lies within 0.1 eV, and a neutral defect's spread carrier counts as given up. The screening length is 2π times the in-plane polarisability. One-electron levels are Kohn–Sham eigenvalues above that method's valence band, aligned by the far atoms with no charge correction. They're among the ten bands on either side of the last filled one, less those that spread over the cell. Without spin or spin–orbit coupling each holds two electrons. HSE06's solid reservoirs have r²SCAN+rVV10's cells, which are scaled to its own minimum unless they hold layers, chains or molecules. In a limit that is rich in one of the host's elements, the monolayer sets the other's, and no further compound is considered. A method in which the monolayer is unstable against its elements has no such limits. Heights count from the bent sheet, and nearest atoms are in Å from the defect's middle, with z along the normal. Moments are Hirshfeld's. A small v is a vacancy.", "notes": ["The bottom of this sheet's conduction band is a weakly bound state near the vacuum level, so depths from it are less sure.", "Be_B–H_ad(-1) is counted, in r²SCAN+rVV10 and the runs that start from it, with another shape. There: One Be lies 0.27 Å along the normal from a site of B, with 3 N at 1.56 Å. One H lies 2.19 Å along the normal and 0.55 Å sideways from a site of B, with 1 Be at 1.99 Å. No covalent bond's length joins the H to the sheet. The sheet bends by 0.6 Å across the cell. The Be and the H are 1.98 Å apart.", "Be_B–H_ad(-1) bends or strains the whole cell, so its energy depends on the cell's size.", "Be_B–H_ad(-1) ended with another shape in rev-vdW-DF2 than it started with.", "Be_B–H_ad(-2) bends or strains the whole cell, so its energy depends on the cell's size.", "At the charge +2, r²SCAN+rVV10 didn't hold a further hole at the defect.", "At the charge +1, HSE06 didn't hold a further hole at the defect."], "host_values": {"lattice_constants_Å": {"HSE06": [2.495], "r²SCAN+rVV10": [2.499], "rev-vdW-DF2": [2.509]}, "bonds_in_HSE06_Å": {"B–N": [1.44]}, "band_gap_eV": {"HSE06": 5.67, "screened hybrid": 7.72, "r²SCAN+rVV10": 5.21, "rev-vdW-DF2": 4.36, "r²SCAN+rVV10 with spin–orbit coupling": 5.21, "G₀W₀ from r²SCAN, on HSE06's structure": 7.34}, "valence_band_from_the_vacuum_eV": {"HSE06": -6.57, "screened hybrid": -7.85, "r²SCAN+rVV10": -6.04, "rev-vdW-DF2": -5.97, "r²SCAN+rVV10 with spin–orbit coupling": -6.04}, "static_screening_length_in_r²SCAN+rVV10_Å": 8.6, "formation_energy_eV_per_formula_unit": {"HSE06": -2.67, "r²SCAN+rVV10": -2.69, "rev-vdW-DF2": -2.55}}, "formation_energy_when_neutral_eV": {"caution": "Some of these results are doubtful; see the notes after them.", "from hcp Be, H₂ gas and α-B": {"HSE06": 1.84, "r²SCAN+rVV10": 1.79, "rev-vdW-DF2": 1.75, "r²SCAN+rVV10 in the large cell": 1.79}, "on the two limits": "They are lower bounds, since a guest's own compounds with the host's elements may form first, which can raise them by several eV.", "B-rich, with Be from hcp Be and H from H₂ gas": {"HSE06": 1.84, "r²SCAN+rVV10": 1.79, "rev-vdW-DF2": 1.75}, "N-rich, with Be from hcp Be and H from H₂ gas": {"HSE06": -0.83, "r²SCAN+rVV10": -0.9, "rev-vdW-DF2": -0.8}, "notes_on_the_results": {"caution": ["The defect bends or strains the whole cell, so its energies depend on the cell's size, and a substrate would change them."]}}, "energy_to_part_it_into_its_two_neutral_defects_eV": {"HSE06": 4.39, "r²SCAN+rVV10": 4.0, "rev-vdW-DF2": 3.84}, "charge_with_the_Fermi_level_at_mid_gap": {"HSE06": "0", "screened hybrid": "0", "r²SCAN+rVV10": "0", "rev-vdW-DF2": "0"}, "charges_stable_within_the_gap": {"HSE06": [0], "screened hybrid": [0, -1, -2]}, "charge_transition_levels": [{"transition": "(0/-1)", "caution": "Some of these results are doubtful; see the notes after them.", "from_the_vacuum_eV": {"HSE06": -0.9, "screened hybrid": -0.93, "r²SCAN+rVV10": -1.03, "rev-vdW-DF2": -1.22, "r²SCAN+rVV10 with spin–orbit coupling": -1.03, "r²SCAN+rVV10 in the large cell": -1.03}, "above_the_valence_band_eV": {"HSE06": 5.67, "screened hybrid": 6.92, "r²SCAN+rVV10": 5.02, "rev-vdW-DF2": 4.75, "r²SCAN+rVV10 with spin–orbit coupling": 5.01, "r²SCAN+rVV10 in the large cell": 5.02}, "below_the_conduction_band_eV": {"HSE06": 0.0, "screened hybrid": 0.8, "r²SCAN+rVV10": 0.19, "rev-vdW-DF2": -0.39, "r²SCAN+rVV10 with spin–orbit coupling": 0.19, "r²SCAN+rVV10 in the large cell": 0.19}, "notes_on_the_results": {"caution": ["At the charge -1, r²SCAN+rVV10 has another shape or spin than HSE06, and rev-vdW-DF2 starts from that."]}}, {"transition": "(-1/-2)", "caution": "Some of these results are doubtful; see the notes after them.", "from_the_vacuum_eV": {"HSE06": -0.57, "screened hybrid": -0.58, "r²SCAN+rVV10": -0.66, "rev-vdW-DF2": -1.04, "r²SCAN+rVV10 with spin–orbit coupling": -0.66, "r²SCAN+rVV10 in the large cell": -0.67}, "above_the_valence_band_eV": {"HSE06": 6.0, "screened hybrid": 7.27, "r²SCAN+rVV10": 5.38, "rev-vdW-DF2": 4.93, "r²SCAN+rVV10 with spin–orbit coupling": 5.38, "r²SCAN+rVV10 in the large cell": 5.38}, "below_the_conduction_band_eV": {"HSE06": -0.33, "screened hybrid": 0.45, "r²SCAN+rVV10": -0.18, "rev-vdW-DF2": -0.57, "r²SCAN+rVV10 with spin–orbit coupling": -0.18, "r²SCAN+rVV10 in the large cell": -0.17}, "notes_on_the_results": {"caution": ["At the charge -1, r²SCAN+rVV10 has another shape or spin than HSE06, and rev-vdW-DF2 starts from that."]}}], "agreement_of_the_methods": "HSE06, r²SCAN+rVV10 and rev-vdW-DF2 agree on the sign of the formation energy from the elements, and span 0.09 eV, or 5% of the largest. HSE06, screened hybrid, r²SCAN+rVV10 and rev-vdW-DF2 agree on its charge at mid-gap. From the vacuum, the 4 functionals' (0/-1) levels span 0.32 eV, or 6% of HSE06's gap. From the vacuum, the 4 functionals' (-1/-2) levels span 0.47 eV, or 8% of HSE06's gap.", "states": [{"charge": 0, "method": "HSE06", "net_spin_μB": 0, "structure": "One Be lies 0.09 Å along the normal from a site of B, with 3 N at 1.53 (×2) and 1.66 Å. One H lies 1.32 Å along the normal and 1.19 Å sideways from a site of B, with 1 N at 1.02 Å. The sheet bends by 0.5 Å across the cell. The Be and the H are 1.96 Å apart.", "Bader_charges_e": ["Be +1.70", "H +0.41"], "one_electron_levels_in_the_gap_eV": {"HSE06": ["5.42: empty, 43% on B, 32% on N, 21% on H"], "r²SCAN+rVV10 with spin–orbit coupling": ["4.79 (×2): empty", "5.14 (×2): empty", "5.20 (×2): empty"]}, "nearest_atoms": ["Be 0.52 0.30 0.16", "H -0.52 -0.30 1.71", "N -0.82 -0.47 0.75", "N 0.49 1.83 0.08", "N 1.83 -0.49 0.08", "B -2.05 0.32 0.47", "B -0.75 -1.94 0.47", "B 3.02 0.27 -0.01", "B 1.74 2.48 0.00", "B 1.79 -1.88 0.20", "B -0.73 2.50 0.21", "N 3.00 1.73 -0.06", "N -2.00 1.74 0.36", "N 0.51 -2.60 0.35"], "next_states_found": [{"higher_by_eV": {"HSE06": 4.39}, "net_spin_μB": 2, "structure": "One Be lies 0.28 Å along the normal from a site of B, with 3 N at 1.54 (×2) and 1.58 Å. One H lies 3.13 Å from the sheet's middle plane, in line with a site of B along the normal, with 1 Be at 2.85 Å. No covalent bond's length joins the H to the sheet. The sheet bends by 0.5 Å across the cell. The Be and the H are 2.85 Å apart."}]}, {"charge": -1, "method": "HSE06", "net_spin_μB": 1, "structure": "One Be lies 0.17 Å along the normal from a site of B, with 3 N at 1.55 Å. One H lies 3.32 Å from the sheet's middle plane, leaning from its nearest atom, with 1 Be at 3.17 Å. No covalent bond's length joins the H to the sheet. The sheet bends by 0.5 Å across the cell. The Be and the H are 3.16 Å apart.", "largest_moments_μB": ["H 0.96"], "Bader_charges_e": ["Be +1.70", "H -0.00"], "one_electron_levels_in_the_gap_eV": {"HSE06": ["0.47: up, filled, 83% on N, 11% on B, 5% on Be", "0.64 (×2): up, filled, 82% on N, 17% on B", "0.45: down, filled, 83% on N, 11% on B, 5% on Be", "0.65 (×2): down, filled, 82% on N, 17% on B"], "r²SCAN+rVV10 with spin–orbit coupling": ["0.02 (×4): filled", "0.32: filled", "0.59: filled", "0.66 (×3): filled", "0.97: filled", "3.90: empty"]}, "charge_correction_eV": 0.89, "nearest_atoms": ["Be 0.23 0.03 0.62", "H -0.23 -0.03 3.75", "N 0.23 1.58 0.56", "N 1.58 -0.74 0.55", "N -1.11 -0.74 0.54", "B -1.01 2.22 0.42", "B 1.51 -2.14 0.39", "B 2.75 0.01 0.42", "B 1.47 2.22 0.43", "B -2.28 0.01 0.39", "B -1.04 -2.14 0.38", "N 2.74 1.48 0.40", "N -2.27 1.48 0.38", "N 0.23 -2.86 0.35"], "next_states_found": [{"higher_by_eV": {"HSE06": 0.41}, "net_spin_μB": 1, "structure": "One Be lies 0.07 Å along the normal from a site of B, with 3 N at 1.53 (×2) and 1.64 Å. One H lies 1.42 Å from the sheet's middle plane, in line with a site of N along the normal, with 1 N at 1.03 Å. The sheet bends by 0.6 Å across the cell. The Be and the H are 2.06 Å apart."}]}, {"charge": -2, "method": "HSE06", "net_spin_μB": 0, "structure": "One Be lies 0.83 Å along the normal from a site of B, with 1 H at 1.50 Å and 3 N at 1.68 Å. One H lies 2.33 Å along the normal from a site of B, with 1 Be at 1.50 Å. The sheet bends by 0.9 Å across the cell. The Be and the H are 1.51 Å apart.", "Bader_charges_e": ["Be +1.69", "H -0.83"], "one_electron_levels_in_the_gap_eV": {"HSE06": ["0.04: filled, 83% on N, 17% on B", "0.28: filled, 83% on N, 17% on B", "0.36 (×2): filled, 79% on N, 19% on B", "0.92 (×2): filled, 76% on N, 16% on B, 7% on Be", "1.29: filled, 73% on N, 11% on B, 11% on H, 5% on Be", "1.96 (×2): filled, 76% on N, 21% on B", "3.59: filled, 67% on H, 19% on N, 8% on Be, 7% on B"], "r²SCAN+rVV10 with spin–orbit coupling": ["0.05 (×2): filled", "0.29 (×2): filled", "0.38 (×4): filled", "1.02 (×4): filled", "1.29 (×2): filled", "2.01 (×4): filled", "3.46 (×2): filled"]}, "charge_correction_eV": 3.8, "nearest_atoms": ["Be 0.00 0.00 1.61", "H 0.00 0.00 3.12", "N 1.34 -0.77 0.97", "N 0.00 1.55 0.97", "N -1.35 -0.77 0.97", "B 1.27 -2.14 0.70", "B 2.49 -0.03 0.71", "B -1.27 -2.14 0.71", "B 1.22 2.17 0.71", "B -2.49 -0.03 0.71", "B -1.22 2.17 0.72", "N 0.00 -2.89 0.66", "N 2.50 1.45 0.67", "N -2.51 1.45 0.68"]}], "run_times": ["r²SCAN+rVV10 single point in our DFT code (50 atoms): 9 s on 4 vCPUs (AMD EPYC).", "r²SCAN+rVV10 rough relaxations of the search, up to eight in turn, in our DFT code, 15 runs (51 atoms): 32 to 2,035 s each on 4 vCPUs (AMD EPYC 9755).", "relaxations with a learned potential, and not DFT (51 atoms): 4 s on one shared H100.", "r²SCAN+rVV10 single point in our DFT code, 5 runs (162 to 163 atoms): 28 to 126 s each on 16 vCPUs (AMD EPYC, AMD EPYC 9755, Intel Xeon Platinum 8259CL).", "r²SCAN+rVV10 relaxation in our DFT code, 7 runs (163 atoms): 140 to 501 s each on 16 vCPUs (AMD EPYC 9755, Intel Xeon 6975P-C).", "HSE06 single point in our DFT code (162 atoms): 16 s on one H200.", "HSE06 relaxation in our DFT code, 10 runs (163 atoms): 15 to 95 s each on one H100.", "HSE06 search for a lower electronic state in our DFT code, 3 runs (163 atoms): 32 to 34 s each on one H100.", "r²SCAN+rVV10 search for a lower electronic state in our DFT code, 4 runs (163 atoms): 204 to 274 s each on 16 vCPUs (AMD EPYC 9755).", "screened hybrid single point in our DFT code (162 atoms): 33 s on one H200.", "screened hybrid single point with a search for a lower electronic state in our DFT code, 3 runs (163 atoms): 36 to 89 s each on one H100.", "rev-vdW-DF2 single point in our DFT code (162 atoms): 27 s on 16 vCPUs (AMD EPYC).", "rev-vdW-DF2 relaxation with a search for a lower electronic state in our DFT code, 3 runs (163 atoms): 189 to 380 s each on 16 vCPUs (AMD EPYC 9755).", "r²SCAN+rVV10 spin–orbit single point in our DFT code (162 atoms): 14 s on one H200.", "r²SCAN+rVV10 spin–orbit single point with a search for a lower electronic state in our DFT code, 3 runs (163 atoms): 22 to 33 s each on one H100.", "r²SCAN+rVV10 single point in our DFT code (288 atoms): 11 s on one H200.", "r²SCAN+rVV10 relaxation in our DFT code, 3 runs (289 atoms): 13 to 48 s each on one H100."]}